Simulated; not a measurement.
{"formula": "Be4Si2O7(OH)2", "space_group": "Cmc2_1", "property": "relaxed structure and ground state", "method": {"name": "r²SCAN", "program": "VASP 6.6.1", "in_general": "The crystal is relaxed with density functional theory in VASP, a plane-wave PAW code, using r²SCAN, a meta-GGA functional, with spin. DFT starts from a learned potential's guess (PET-MAD or PET-OMat) where that lies near the starting structure, and from the starting structure too where the guess goes far. A few collinear magnetic orders are tried wherever a moment survives, and the relaxation keeps the starting symmetry unless such an order lowers it. All this is at 0 K, for perfectly ordered crystals, without zero-point energy, spin–orbit coupling, a Hubbard U or long-range dispersion forces. VASP gives the energies, forces and stresses, and our own optimiser moves the atoms and the cell, with the stress corrected for the finite cutoff."}, "values": {"volume_Å3_per_atom": 8.93, "density_g_per_cm3": 2.61, "formation_energy_eV_per_atom": -2.669, "cohesive_energy_eV_per_atom": 5.87, "band_gap_eV": 6.61, "least_direct_gap_eV": 6.78, "magnetic_order": "none"}, "structure": {"cell": {"a": 8.711, "b": 15.245, "c": 4.571}, "sites": [["Be", "8b", 0.1723, 0.0529, 0], ["Be", "8b", 0.1736, 0.2796, 0.4948], ["H", "4a", 0, 0.1335, 0.7935], ["H", "4a", 0, 0.1997, 0.2803], ["Si", "8b", 0.1749, 0.3858, 0.9964], ["O", "4a", 0, 0.089, 0.944], ["O", "4a", 0, 0.2436, 0.4331], ["O", "4a", 0, 0.4159, 0.9347], ["O", "8b", 0.2065, 0.2906, 0.8444], ["O", "8b", 0.2088, 0.043, 0.3498], ["O", "8b", 0.2099, 0.3756, 0.3443]], "relaxed_in": "r²SCAN", "starting_structure": "a measured one from the Crystallography Open Database", "before_relaxation": {"space_group": "Cmc2_1", "cell": {"a": 8.713, "b": 15.268, "c": 4.568}, "sites": [["Be", "8b", 0.1726, 0.0525, 0], ["Be", "8b", 0.1736, 0.2798, 0.4947], ["H", "4a", 0, 0.1325, 0.7968], ["H", "4a", 0, 0.2006, 0.2641], ["Si", "8b", 0.1749, 0.3859, 0.9978], ["O", "4a", 0, 0.0876, 0.9416], ["O", "4a", 0, 0.2447, 0.4315], ["O", "4a", 0, 0.4153, 0.9354], ["O", "8b", 0.2062, 0.2909, 0.845], ["O", "8b", 0.2095, 0.043, 0.3503], ["O", "8b", 0.2101, 0.3757, 0.3438]]}}, "measured": ["Measured at an unlisted temperature: a = 8.713 Å, b = 15.268 Å and c = 4.568 Å (Downs and Ross, American Mineralogist 72, 979, 1987; COD 9001104). The relaxed volume is 0.1% smaller. In the measured cell, the relaxed fractional coordinates put every atom within 0.08 Å of its measured place."], "notes_on_the_results": {"notes": ["Relaxed Be₄Si₂O₇(OH)₂: space group Cmc2_1, 34 atoms in the primitive cell, 8.93 Å³ per atom, 2.61 g/cm³", "Neighbours: Be1 and Be2 have 4 O at 1.62 to 1.66 Å [BeO₄ tetrahedron, angles 106 to 115°]. H1 and H2 have 1 O at 0.97 Å, and face 1 O at 2.28 to 2.35 Å (O–H···O 176 to 179°). Si has 4 O (1 at 1.62 and 3 at 1.63 Å) [SiO₄ tetrahedron]. O1 and O2 have 1 H at 0.97 Å and 2 Be at 1.62 to 1.63 Å (Be–O–Be 136°). O3 has 2 Si at 1.62 Å (141° apart). O4, O5 and O6 have 1 Si at 1.63 Å and 2 Be at 1.63 to 1.66 Å. The shortest Be–Si distance is 2.79 Å, Be–Be 2.79 Å and Si–Si 3.05 Å.", "Formation energy: −2.669 eV per atom, from hcp Be (space group P6_3/mmc), H₂ molecules, Si (space group Fd-3m) and O₂ molecules.", "Magnetism: no moments survive from a start with parallel spins.", "Band gap (r²SCAN): 6.61 eV, indirect, from a point near k = (0.5, 0.03, 0.4) to Γ. The least direct gap is 6.78 eV, at Γ. Here k is in the reciprocal axes of the conventional cell."]}, "run_times": {"this_calculation": ["The learned potential PET-MAD, first guess at the structure, which DFT may not use (34 atoms): 13 s on 4 vCPUs (AMD EPYC).", "VASP, r²SCAN single point, 2 runs (34 atoms): 6.0 min (16 k-points, spin-polarised, light settings) and 8.2 min (64 k-points) on 4 vCPUs (AMD EPYC).", "The learned potential PET-OMat, finite-difference Hessian to precondition DFT's relaxation (34 atoms): 14 s on 4 vCPUs (AMD EPYC).", "VASP, r²SCAN relaxation (34 atoms, 16 k-points, 5 steps): 6.6 min on 16 vCPUs (Intel Xeon).", "VASP, r²SCAN single point with band energies (34 atoms, 32 k-points, bands at 92 k-points): 5.8 min on 16 vCPUs (Intel Xeon).", "Together these used 4.3 vCPU-hours."]}}